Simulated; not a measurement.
{"material": "Pm-3m SrMg(110) on Pm-3m Ni₃Si(110)", "family": "joints between two conductors", "design": {"substrate": "Ni3Si", "film": "SrMg", "fit": 1}, "method": "One abrupt interface between two stoichiometric slabs in vacuum, at 0 K, with the film strained to the substrate. Indices are on the axes of each space group's standard setting. Each crystal was relaxed beforehand in r²SCAN+rVV10 in VASP. The learned potential PET-MAD ranked its faces and endings, and with D3 chose the arrangement, and but for magnetic metals and some other magnets set the film's thinning and inner displacements and each slab's far face, which DFT holds as they are. r²SCAN+rVV10 in our DFT code (PAW, 480 eV, dipole correction) relaxed up to 6 Å on each side of the interface, and the same atoms of each slab alone, for up to three pairs of endings. The values are those of the pair with the highest work of separation less the cost of its two cuts, which is the potential's less what the bare slabs gain in DFT.", "check_against_measurements": {"summary": "The works were compared with published values for 30 pairs. The 6 pairs of solid elements, whose values rest on estimated surface energies, were 0.27 J/m² off (root mean square), but the 24 of a metal on a carbide, nitride or boride, mostly measured as liquid drops and then raised by 28% (the median by which the solid metals' calculated surface energies exceed their liquids' measured surface tensions), were 1.3 J/m² too high on average, and their differences hardly beat predicting none (1.15 against 1.26 J/m²). The work functions of 41 faces, nearly all of elements, were 0.31 eV off, and 0.11 eV too low on average. Works between other compounds, and the distance, are unchecked. About a fifth of the library was added after this comparison: most of its magnets, ordered alloys and semimetals, every crystal of over 24 atoms, and those with Pr, Nd or a noble gas.", "properties": {"work of separation": {"bar": "missed, with an error in a change of 1.18 J/m², against a bar of 0.45 and 1.44 for predicting no change", "least_change_taken_as_resolved": "1.45 J/m²"}, "contact potential": {"bar": "missed, with an error in a change of 0.41 eV, against a bar of 0.30 and 0.82 for predicting no change", "least_change_taken_as_resolved": "0.45 eV"}}}, "warnings": ["Nothing tests how far the two crystals would react in time, or whether this interface could be grown. Other faces, endings or oxygen contents can give very different values."], "substrate": {"formula": "Ni3Si", "space_group": "Pm-3m", "lattice_lengths_A": [3.458, 3.458, 3.458], "face": "(110)", "cells_in_the_ending": 1, "outer_planes_before_relaxing": "Ni₂, NiSi at 1.2 Å, Ni₂ at 2.4 Å", "on_the_relaxed_bare_face": "each element's outermost atom lies at a depth of 0.0 Å for Ni and 1.1 Å for Si", "bare_work_function_eV": 4.46}, "film": {"formula": "SrMg", "space_group": "Pm-3m", "lattice_lengths_A": [4.179, 4.179, 4.179], "face": "(110)", "cells_in_the_ending": 1, "outer_planes_before_relaxing": "SrMg, SrMg at 3.0 Å", "on_the_relaxed_bare_face": "each element's outermost atom lies at a depth of 0.0 Å for Sr and 0.2 Å for Mg", "note": "The lattice lengths are the unstrained crystal's, and the bare levels the strained film's.", "bare_work_function_eV": 2.86}, "fit": "2 cells of SrMg(110) on 3 of Ni₃Si(110), with [1-10] along [1-11], in 50.7 Å² and 76 atoms; the film is strained by +1.3% and +1.3% in the plane and −0.8% along its normal", "values": {"work_of_separation_J_per_m2": 2.97, "shortest_distance_across_A": 2.61, "contact_potential_eV": -1.6}, "standard_errors": {}, "definitions": {"work_of_separation_J_per_m2": "The energy to part the interface into two relaxed slabs, with the film still strained.", "shortest_distance_across_A": "The shortest distance between an atom of the substrate and one of the film.", "contact_potential_eV": "The film's work function less the substrate's, on the bare faces that join."}, "search": ["the learned potential PET-MAD, with D3's dispersion, relaxed 30 placings of 3 pairs of endings, and has a work of separation of 3.02 J/m² for this one", "Ni₃Si ends, before relaxing and in one cell of its face, in Ni₂, NiSi at 1.2 Å, Ni₂ at 2.4 Å", "SrMg ends, before relaxing and in one cell of its face, in SrMg, SrMg at 3.0 Å"], "other_endings": ["in the same DFT with Ni₃Si ending in NiSi, Ni₂ at 1.2 Å, NiSi at 2.4 Å, which ranks 0.58 J/m² behind: contact potential −1.83 eV and work of separation 2.39 J/m², with a bare work function of 4.69 eV for Ni₃Si and Mg–Ni nearest across (its joined cell's furthest atom, of Mg, moved 0.30 Å)", "in the same DFT with Ni₃Si ending in Ni, NiSi at 1.2 Å, Ni₂ at 2.4 Å (the cut goes through a plane of Ni₂, and leaves it partly filled, with Ni), which ranks 0.61 J/m² behind: contact potential −1.19 eV and work of separation 2.61 J/m², with a bare work function of 4.05 eV for Ni₃Si and Mg–Ni nearest across (its joined cell's furthest atom, of Ni, moved 2.41 Å; less sure, for a rearranged joined cell and a rearranged bare slab)"], "bonding": "shortest distance across 2.61 Å (Mg–Ni, the film's atom first); contacts within 1.17 times their covalent radii and 0.7 Å of both atoms' shortest: Mg–Ni 17.7 per nm² at 2.61–2.81 Å, Sr–Ni 11.8 per nm² at 2.77–3.32 Å, Mg–Si 2.0 per nm² at 2.88 Å, Sr–Si 3.9 per nm² at 3.34–3.35 Å", "structure": {"cell_A": [[3.458, 4.89, 0.0], [-6.916, 4.89, 0.0], [0.0, 0.0, 35.84]], "symbols": "Ni Si Ni Ni Ni Si Ni Ni Ni Si Ni Ni Ni Si Ni Ni Ni Si Ni Ni Ni Si Ni Ni Ni Si Ni Ni Ni Si Ni Ni Ni Si Ni Ni Ni Si Ni Ni Ni Si Ni Ni Ni Si Ni Ni Ni Si Ni Ni Ni Si Ni Ni Ni Si Ni Ni Sr Mg Sr Mg Sr Mg Sr Mg Sr Mg Sr Mg Sr Mg Sr Mg", "substrate_atoms": 60, "positions_from_the_learned_potential_A": [[-3.46, 4.89, 7.14], [-3.46, 7.34, 7.23], [-1.73, 8.55, 8.24], [-1.73, 6.12, 8.24], [-3.46, 7.34, 9.55], [-3.46, 4.89, 9.5], [-1.73, 6.11, 10.72], [-5.19, 3.67, 10.73], [-3.46, 4.89, 11.95], [-3.46, 7.34, 11.95], [-1.73, 8.55, 13.15], [-1.73, 6.12, 13.15], [-3.47, 7.34, 14.39], [-3.46, 4.89, 14.39], [-1.74, 6.12, 15.56], [-5.18, 3.67, 15.55], [-3.46, 4.89, 16.77], [-3.54, 7.35, 16.9], [-5.06, 3.61, 17.92], [-1.87, 6.17, 17.94], [-0.0, 0.0, 7.14], [0.0, 2.45, 7.23], [1.73, 3.66, 8.24], [-5.19, 6.12, 8.24], [-0.0, 2.45, 9.55], [-6.91, 4.89, 9.5], [-5.19, 6.11, 10.72], [1.73, 3.67, 10.73], [0.0, 0.0, 11.95], [-0.0, 2.45, 11.95], [1.73, 3.67, 13.15], [-5.18, 6.1, 13.17], [-0.0, 2.44, 14.36], [-3.45, 9.77, 14.39], [-5.21, 6.12, 15.62], [1.69, 3.68, 15.57], [-3.43, 9.69, 16.83], [0.0, 2.44, 16.83], [1.57, 3.67, 17.95], [-5.2, 6.11, 18.07], [-0.0, 4.89, 7.14], [-3.46, 2.45, 7.23], [-1.73, 3.66, 8.24], [-1.73, 1.23, 8.24], [-3.46, 2.45, 9.55], [0.0, 4.89, 9.5], [1.73, 6.11, 10.72], [-1.73, 3.67, 10.73], [-0.0, 4.89, 11.95], [0.0, 7.34, 11.95], [-1.73, 3.68, 13.17], [1.73, 6.11, 13.15], [-3.45, 2.44, 14.39], [-0.01, 4.9, 14.39], [1.75, 6.09, 15.56], [-1.7, 3.66, 15.62], [-0.03, 4.98, 16.84], [-3.38, 2.42, 16.91], [-1.7, 3.67, 18.07], [-1.58, 1.22, 17.95], [-1.74, 3.64, 28.7], [-1.74, 7.3, 28.54], [-0.0, 6.08, 25.74], [-3.46, 4.87, 25.82], [-1.74, 3.64, 22.79], [-1.73, 7.31, 22.9], [-0.01, 6.04, 19.97], [-3.46, 4.87, 19.6], [-5.2, 6.08, 28.7], [1.72, 4.86, 28.54], [-3.46, 8.53, 25.74], [-0.0, 2.42, 25.82], [-5.19, 6.09, 22.8], [1.72, 4.86, 22.91], [-3.45, 8.57, 19.97], [0.0, 2.42, 19.69]], "relaxed_positions_A": [[-3.46, 4.89, 7.14], [-3.46, 7.34, 7.23], [-1.73, 8.55, 8.24], [-1.73, 6.12, 8.24], [-3.46, 7.34, 9.55], [-3.46, 4.89, 9.5], [-1.73, 6.11, 10.72], [-5.19, 3.67, 10.73], [-3.46, 4.89, 11.95], [-3.46, 7.34, 11.95], [-1.73, 8.55, 13.15], [-1.73, 6.12, 13.15], [-3.48, 7.34, 14.41], [-3.46, 4.89, 14.39], [-1.74, 6.12, 15.56], [-5.18, 3.66, 15.56], [-3.46, 4.88, 16.77], [-3.55, 7.35, 16.91], [-5.05, 3.6, 17.94], [-1.88, 6.17, 17.94], [-0.0, 0.0, 7.14], [0.0, 2.45, 7.23], [1.73, 3.66, 8.24], [-5.19, 6.12, 8.24], [-0.0, 2.45, 9.55], [-6.91, 4.89, 9.5], [-5.19, 6.11, 10.72], [1.73, 3.67, 10.73], [0.0, 0.0, 11.95], [0.0, 2.45, 11.95], [1.73, 3.66, 13.15], [-5.18, 6.1, 13.17], [0.0, 2.44, 14.37], [-3.45, 9.77, 14.39], [-5.22, 6.12, 15.63], [1.69, 3.69, 15.58], [-3.43, 9.68, 16.86], [0.0, 2.44, 16.83], [1.56, 3.66, 17.97], [-5.2, 6.11, 18.09], [-0.0, 4.89, 7.14], [-3.46, 2.45, 7.23], [-1.73, 3.66, 8.24], [-1.73, 1.23, 8.24], [-3.46, 2.45, 9.55], [0.0, 4.89, 9.5], [1.73, 6.11, 10.72], [-1.73, 3.67, 10.73], [0.0, 4.89, 11.95], [0.0, 7.34, 11.95], [-1.73, 3.68, 13.17], [1.73, 6.12, 13.15], [-3.44, 2.44, 14.41], [-0.01, 4.9, 14.39], [1.77, 6.09, 15.58], [-1.69, 3.65, 15.63], [-0.03, 5.0, 16.85], [-3.37, 2.43, 16.91], [-1.7, 3.66, 18.09], [-1.57, 1.22, 17.97], [-1.74, 3.64, 28.67], [-1.74, 7.31, 28.5], [-0.0, 6.09, 25.7], [-3.46, 4.87, 25.78], [-1.74, 3.63, 22.79], [-1.73, 7.31, 22.9], [-0.02, 6.02, 20.0], [-3.46, 4.87, 19.58], [-5.2, 6.09, 28.67], [1.72, 4.86, 28.5], [-3.46, 8.53, 25.7], [-0.0, 2.42, 25.78], [-5.18, 6.1, 22.79], [1.72, 4.86, 22.89], [-3.44, 8.61, 20.0], [0.0, 2.43, 19.71]], "largest_force_eV_per_A": 0.017}, "run_times": ["structure search with the learned potential PET-MAD and D3 (76 atoms): 130 s on 16 vCPUs (Intel Xeon).", "r²SCAN+rVV10 relaxation of a slab in our DFT code, 6 runs (60 to 76 atoms): 41 to 192 s each on 16 vCPUs (AMD EPYC, Intel Xeon).", "r²SCAN+rVV10 single point of a slab in our DFT code, 6 runs (60 to 76 atoms): 35 to 136 s each on 16 vCPUs (AMD EPYC, Intel Xeon).", "r²SCAN+rVV10 relaxation of a slab in our DFT code (16 atoms): 46 s on 16 vCPUs (AMD EPYC).", "r²SCAN+rVV10 single point of a slab in our DFT code (16 atoms): 39 s on 16 vCPUs (Intel Xeon)."]}